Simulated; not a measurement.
{"material": "amorphous SiO₂/largely crystalline HfO₂ with an oxide layer of 75% Rb and 25% Ta", "family": "dipole layers between amorphous silica and largely crystalline hafnia", "design": {"dopant": "Ta", "codopant": "Rb", "share": 75}, "added_cations_1e14_per_cm2": {"Rb": 5.44, "Ta": 1.81}, "method": "Learned potentials made this structure. NEP89 quenched the two films, and PET-MAD relaxed them, and then, with every mass set to 25 u, melted the middle of the stack at 5000 K, held it at 3200 K for 4.5 ps, cooled it to 1400 K in 9 ps and then to 100 K, and relaxed it. r²SCAN at 500 eV (PAW, Γ point, dipole correction) then relaxed it for up to 12 steps, towards 0.12 eV/Å. Atoms tagged 0 stayed where the potentials put them, and those tagged 2 moved as one body. The undoped stacks' and crystalline oxides' values were calculated beforehand in the DFT code, with the same PAW files. A threshold shift is the vacuum step of a blank, which is the same stack with a layer of HfO₂, less this stack's.", "check_against_measurements": "This method missed its check: for six elements, differences between mean shifts were 0.32 V off, where 0.25 was allowed and predicting no change gives 0.44. That supports a large change's direction, and not its size. The other quantities are unchecked. No measured shift was compared for Rb.", "limits": "There is no silicon channel, gate metal or fixed charge, and the layer was put at the interface by hand. The potentials have no explicit long-range electrostatics. PET-MAD's energies favour large dipoles more than r²SCAN's do, so it probably exaggerates differences between layers. The slab's free faces can set its gap. The melt's height is fixed by an assumed volume for each oxide, which the added thickness mostly repeats.", "note": "This is one small glass. Its step scatters from glass to glass by 0.6 to 1.2 V, depending on the layer, so only the mean of many is a prediction. A state's shares are as the DFT code divides it among the atoms, and another division would give other shares.", "zero_of_the_shifts": "The blank only adds HfO₂ to HfO₂, which should shift nothing, yet its vacuum step lies 0.26 ± 0.05 V from that of the stack with no layer, for an unknown cause. So the zero of these shifts is unsure by about that much, and those from the blank were mostly more negative than the measured ones.", "threshold_shift_of_all_cells_V": {"mean": -1.514, "standard_error": 0.102, "cells": 122, "mean_from_the_stack_with_no_layer": -1.242}, "r2SCAN": {"vacuum_step_hafnia_less_silica_eV": -0.531, "slab_gap_eV": 4.245, "highest_filled_state_shares": {"Si": 0.0, "O": 0.95, "Hf": 0.05, "Ta": 0.0, "Rb": 0.0}, "lowest_empty_state_shares": {"Si": 0.02, "O": 0.36, "Hf": 0.07, "Ta": 0.5, "Rb": 0.05}, "threshold_shift_V": -1.074, "largest_force_left_eV_per_angstrom": 0.222, "dopants": {"Rb": {"effective_coordination_number": 5.36, "oxygen_bond_angstrom": 2.887, "share_of_its_oxygens_on_Si": 0.6, "share_of_its_oxygens_on_Hf": 0.5}, "Ta": {"effective_coordination_number": 4.86, "oxygen_bond_angstrom": 1.948, "share_of_its_oxygens_on_Si": 0.09, "share_of_its_oxygens_on_Hf": 0.82}}, "Si_O_Si_bridges": 45, "oxygens_on_one_Si": 7, "O_O_bonds": 0}, "structure_from_the_learned_potentials": {"cell_angstrom": [10.5, 10.5, 30.0], "elements": "Si Si O O Si O O Si O Si Si Si O O O O Si Si O O O O Si O O O O O Si O Si O O O O O Si O Si O Si O O O O O O O O O Si O Si Si Si Si O Si O O O O O Si Si O O O O O O Si O Hf O Hf O O O O O O O O O Hf O Hf Hf O O O O O O Hf Hf O Hf Hf O O O O O O Hf Hf O Hf Hf Hf O O Hf O Hf O O Hf O Hf O O Hf Hf O Hf O O O O O O Hf O O O O Hf O Hf O O Ta Rb Rb Rb O Rb O Rb O O O O Ta Rb O O", "tags": "0110000100011010001011010101101001010110101110000001011100011110110101012221211111212112122112121111211222211121222122222222121122211122112211111111111111111111", "positions_angstrom": [[4.136, 7.156, 6.58], [5.787, 8.178, 11.786], [7.994, 2.47, 14.34], [8.192, 3.64, 8.898], [0.783, 10.255, 6.232], [3.46, 0.611, 9.264], [5.888, 6.121, 8.799], [6.084, 5.412, 12.015], [10.328, 5.417, 8.177], [1.398, 2.364, 6.726], [1.23, 7.497, 6.151], [3.357, 8.634, 17.52], [7.358, 5.831, 11.05], [1.045, 3.868, 6.302], [2.617, 3.159, 10.577], [9.166, 0.664, 9.097], [3.33, 0.616, 7.657], [4.938, 7.411, 9.195], [4.394, 7.532, 17.939], [4.761, 0.127, 7.117], [6.009, 1.695, 12.773], [6.527, 9.168, 15.553], [5.347, 4.935, 7.777], [3.444, 0.834, 12.093], [4.253, 4.158, 8.686], [4.621, 0.428, 14.477], [7.31, 9.97, 7.333], [1.084, 6.58, 10.319], [8.366, 7.147, 10.806], [4.71, 5.647, 6.461], [8.866, 3.592, 10.401], [0.608, 2.029, 8.107], [0.932, 1.259, 5.597], [1.353, 0.843, 10.434], [3.703, 7.352, 8.139], [4.808, 4.857, 11.187], [5.804, 9.42, 7.401], [4.769, 2.227, 10.487], [5.171, 10.023, 15.746], [8.168, 1.87, 6.952], [0.117, 1.411, 9.527], [9.794, 10.191, 6.828], [7.29, 8.334, 11.162], [5.337, 9.568, 12.409], [1.058, 5.593, 12.873], [0.265, 6.257, 5.708], [1.03, 7.616, 7.781], [5.348, 8.243, 6.333], [2.071, 10.156, 7.25], [5.714, 8.797, 8.905], [7.937, 3.423, 7.325], [10.086, 2.56, 10.496], [8.584, 0.428, 7.575], [3.106, 1.527, 10.575], [4.168, 3.681, 10.237], [0.212, 5.963, 11.63], [6.418, 3.913, 7.148], [10.377, 4.962, 6.615], [2.784, 7.264, 5.723], [4.604, 7.641, 10.755], [9.568, 7.168, 11.933], [9.697, 4.903, 10.903], [7.907, 3.034, 11.591], [0.256, 6.779, 8.946], [4.872, 0.572, 12.884], [3.785, 9.151, 16.025], [2.973, 2.084, 7.027], [9.231, 7.353, 9.425], [0.846, 8.879, 5.381], [5.767, 6.859, 12.781], [8.918, 4.305, 6.37], [7.14, 2.833, 13.026], [3.51, 0.343, 24.555], [10.129, 7.34, 23.092], [5.996, 2.091, 22.791], [5.911, 7.058, 19.207], [5.993, 5.59, 22.799], [4.74, 7.37, 20.91], [6.638, 3.276, 17.447], [9.413, 0.308, 20.782], [1.773, 8.222, 17.407], [9.572, 7.809, 16.28], [0.744, 9.089, 22.799], [8.422, 4.649, 16.056], [0.742, 5.591, 22.805], [8.691, 5.531, 20.486], [8.482, 0.452, 16.793], [2.216, 2.091, 24.183], [5.477, 0.414, 19.056], [8.758, 3.839, 24.56], [8.719, 2.096, 22.596], [9.899, 5.742, 18.777], [9.885, 7.323, 21.019], [3.472, 2.098, 22.599], [6.891, 1.65, 19.708], [10.129, 3.841, 23.088], [2.824, 2.482, 20.329], [1.779, 2.71, 18.505], [0.35, 3.878, 17.924], [8.703, 2.235, 20.466], [5.994, 9.09, 22.796], [10.4, 2.824, 16.275], [7.404, 3.848, 20.883], [3.47, 9.089, 22.603], [3.507, 3.84, 24.558], [8.716, 5.59, 22.603], [2.215, 5.589, 24.188], [2.953, 9.384, 20.624], [4.394, 2.176, 19.054], [8.705, 8.845, 20.464], [2.215, 9.089, 24.187], [8.434, 2.446, 16.437], [8.758, 0.343, 24.55], [8.756, 7.34, 24.562], [7.464, 9.089, 24.184], [9.905, 3.853, 20.959], [10.132, 0.341, 23.083], [6.317, 3.839, 24.609], [3.467, 5.59, 22.602], [7.466, 2.091, 24.18], [3.507, 7.34, 24.556], [4.882, 0.341, 23.085], [6.319, 0.342, 24.609], [1.067, 3.839, 24.615], [3.237, 5.845, 20.509], [7.464, 5.589, 24.186], [7.436, 7.253, 20.561], [5.915, 3.62, 19.558], [1.069, 0.342, 24.61], [1.066, 7.342, 24.619], [6.316, 7.341, 24.612], [3.52, 9.814, 18.645], [4.669, 5.33, 19.109], [4.716, 0.003, 20.886], [4.878, 3.84, 23.084], [8.718, 9.087, 22.601], [4.537, 3.75, 21.044], [2.204, 7.542, 20.167], [0.744, 2.092, 22.796], [4.879, 7.338, 23.086], [7.079, 7.118, 17.33], [7.938, 9.035, 17.106], [9.198, 2.803, 18.53], [2.027, 4.315, 20.428], [6.881, 5.177, 16.9], [0.424, 2.875, 13.281], [2.091, 8.91, 11.392], [3.98, 2.862, 16.403], [5.413, 0.482, 17.015], [0.648, 0.343, 17.926], [6.9, 9.287, 18.938], [8.23, 6.745, 14.263], [1.991, 0.592, 20.588], [9.542, 8.599, 18.625], [1.039, 5.604, 16.903], [7.112, 5.307, 18.972], [0.17, 7.143, 17.614], [3.084, 6.353, 14.871], [6.476, 4.348, 13.164], [5.484, 5.241, 15.781]]}, "structure_after_r2SCAN": {"cell_angstrom": [10.5, 10.5, 30.0], "elements": "Si Si O O Si O O Si O Si Si Si O O O O Si Si O O O O Si O O O O O Si O Si O O O O O Si O Si O Si O O O O O O O O O Si O Si Si Si Si O Si O O O O O Si Si O O O O O O Si O Hf O Hf O O O O O O O O O Hf O Hf Hf O O O O O O Hf Hf O Hf Hf O O O O O O Hf Hf O Hf Hf Hf O O Hf O Hf O O Hf O Hf O O Hf Hf O Hf O O O O O O Hf O O O O Hf O Hf O O Ta Rb Rb Rb O Rb O Rb O O O O Ta Rb O O", "tags": "0110000100011010001011010101101001010110101110000001011100011110110101012221211111212112122112121111211222211121222122222222121122211122112211111111111111111111", "positions_angstrom": [[4.136, 7.156, 6.58], [5.773, 8.197, 11.815], [7.869, 2.425, 14.267], [8.192, 3.64, 8.898], [0.783, 10.255, 6.232], [3.46, 0.611, 9.264], [5.888, 6.121, 8.799], [6.046, 5.449, 12.022], [10.328, 5.417, 8.177], [1.398, 2.364, 6.726], [1.23, 7.497, 6.151], [2.602, 8.69, 17.262], [7.316, 5.857, 11.039], [1.045, 3.868, 6.302], [2.576, 3.175, 10.528], [9.166, 0.664, 9.097], [3.33, 0.616, 7.657], [4.938, 7.411, 9.195], [3.622, 7.549, 17.644], [4.761, 0.127, 7.117], [5.891, 1.685, 12.743], [5.886, 9.18, 15.582], [5.347, 4.935, 7.777], [3.358, 0.828, 12.017], [4.253, 4.158, 8.686], [4.285, 0.53, 14.393], [7.31, 9.97, 7.333], [1.06, 6.55, 10.333], [8.33, 7.167, 10.804], [4.71, 5.647, 6.461], [8.825, 3.562, 10.405], [0.608, 2.029, 8.107], [0.932, 1.259, 5.597], [1.334, 0.827, 10.401], [3.703, 7.352, 8.139], [4.767, 4.888, 11.184], [5.804, 9.42, 7.401], [4.731, 2.249, 10.472], [4.576, 10.085, 15.696], [8.168, 1.87, 6.952], [0.103, 1.417, 9.525], [9.794, 10.191, 6.828], [7.266, 8.367, 11.156], [5.269, 9.576, 12.435], [0.894, 5.51, 12.902], [0.265, 6.257, 5.708], [1.03, 7.616, 7.781], [5.348, 8.243, 6.333], [2.071, 10.156, 7.25], [5.714, 8.797, 8.905], [7.937, 3.423, 7.325], [10.063, 2.548, 10.511], [8.584, 0.428, 7.575], [3.061, 1.545, 10.538], [4.134, 3.704, 10.242], [0.143, 5.932, 11.61], [6.418, 3.913, 7.148], [10.377, 4.962, 6.615], [2.784, 7.264, 5.723], [4.608, 7.653, 10.755], [9.538, 7.165, 11.922], [9.624, 4.889, 10.888], [7.828, 2.988, 11.544], [0.256, 6.779, 8.946], [4.749, 0.579, 12.85], [3.117, 9.305, 15.829], [2.973, 2.084, 7.027], [9.227, 7.357, 9.424], [0.846, 8.879, 5.381], [5.781, 6.884, 12.802], [8.918, 4.305, 6.37], [7.026, 2.813, 12.97], [2.43, 0.348, 24.45], [9.05, 7.346, 22.986], [4.916, 2.096, 22.686], [5.005, 7.068, 19.028], [4.914, 5.595, 22.694], [3.542, 7.449, 20.706], [5.747, 3.319, 17.441], [8.449, 0.332, 20.762], [1.054, 8.277, 17.035], [8.954, 7.766, 16.495], [-0.336, 9.094, 22.694], [7.639, 4.555, 16.039], [-0.338, 5.596, 22.7], [7.69, 5.572, 20.398], [7.821, 0.424, 16.736], [1.137, 2.097, 24.078], [4.624, 0.372, 18.985], [7.678, 3.845, 24.455], [7.639, 2.101, 22.491], [9.021, 5.762, 18.809], [8.839, 7.315, 20.948], [2.392, 2.103, 22.494], [5.983, 1.652, 19.624], [9.049, 3.846, 22.983], [1.905, 2.365, 20.198], [0.946, 2.442, 18.459], [-0.348, 3.912, 18.213], [7.754, 2.233, 20.383], [4.914, 9.095, 22.691], [9.794, 2.932, 16.388], [6.416, 3.846, 20.79], [2.39, 9.094, 22.498], [2.428, 3.845, 24.453], [7.636, 5.595, 22.498], [1.136, 5.594, 24.083], [2.06, 9.272, 20.441], [3.512, 2.128, 18.996], [7.699, 8.896, 20.38], [1.136, 9.094, 24.082], [7.903, 2.453, 16.432], [7.678, 0.348, 24.445], [7.677, 7.346, 24.456], [6.385, 9.094, 24.079], [8.923, 3.876, 20.868], [9.053, 0.346, 22.978], [5.237, 3.844, 24.504], [2.387, 5.595, 22.496], [6.387, 2.097, 24.075], [2.427, 7.345, 24.451], [3.802, 0.346, 22.98], [5.239, 0.348, 24.504], [-0.013, 3.844, 24.51], [2.279, 5.748, 20.336], [6.385, 5.594, 24.081], [6.39, 7.28, 20.497], [4.982, 3.621, 19.441], [-0.01, 0.347, 24.504], [-0.013, 7.348, 24.514], [5.237, 7.346, 24.507], [2.715, 9.764, 18.498], [3.724, 5.362, 18.983], [3.75, -0.026, 20.784], [3.799, 3.845, 22.979], [7.639, 9.092, 22.496], [3.44, 3.832, 20.898], [1.054, 7.441, 19.646], [-0.335, 2.098, 22.691], [3.8, 7.344, 22.98], [6.296, 7.094, 17.286], [7.322, 8.96, 17.056], [8.389, 2.812, 18.497], [0.974, 4.309, 20.004], [6.082, 5.15, 16.794], [0.185, 2.728, 13.38], [2.045, 8.892, 11.557], [3.167, 2.821, 16.296], [4.659, 0.547, 16.978], [-0.082, 0.261, 17.643], [6.094, 9.304, 18.861], [8.81, 6.146, 14.373], [1.107, 0.465, 20.465], [8.792, 8.688, 18.718], [0.395, 5.597, 17.2], [6.162, 5.325, 18.891], [-0.392, 7.177, 17.936], [2.436, 6.355, 15.062], [6.435, 4.345, 13.127], [4.729, 5.154, 15.621]]}, "run_times": ["melt and quench of 2 cells with the learned potential PET-MAD, 64 runs (160 atoms): 2,483 to 6,581 s each on 4 vCPUs (AMD EPYC, Intel Xeon).", "r²SCAN relaxation, 122 runs (160 atoms): 119 to 1,539 s each on 16 vCPUs (AMD EPYC, Intel Xeon).", "HSE06 single point, 3 runs (160 atoms): 380 to 467 s each on 16 vCPUs (AMD EPYC)."]}